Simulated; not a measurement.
{"formula": "Cs3RbK2Bi2", "space_group": "P3m1", "property": "refractive index and optical absorption", "method": {"name": "r²SCAN+rVV10 by independent particles, moved to HSE06's gap, without excitons, local fields, phonons or spin–orbit coupling", "program": "dft", "known_error": "In our test on PbTe, whose gap spin–orbit coupling nearly closes, this method falsely made it a solar cell of 28% efficiency."}, "notes": ["If p, d or f levels of Bi form a band edge, spin–orbit coupling mixes them, which can brighten a weak or forbidden transition, though not one that parity forbids, and can shrink the spread between polarisations.", "The onsets share the error of HSE06's gap. In our tests on 56 compounds of Tl, Pb or Bi, HSE06 without spin–orbit coupling missed the measured gap by 0.5 eV on average, and was usually too wide.", "The remaining notes are on the crystal's structure and ground state.", "Without spin–orbit coupling, the gap in r²SCAN+rVV10 of a compound of Pb, Bi or Po can be far wider than the real one, as it is in PbTe and Bi₂Te₃.", "With spin–orbit coupling a gap in r²SCAN+rVV10 is usually too narrow, so it needn't be nearer the real one than the gap without."], "caution": "Some of these results are doubtful; see the notes after them.", "values": {"refractive_index_at_long_wavelengths": 2.73, "electronic_permittivity": 7.46, "refractive_index_at_589_nm": 1.76, "refractive_index_at_589_nm_by_polarisation": {"across c": 1.46, "along c": 2.36}, "birefringence_at_long_wavelengths": 0.105, "birefringence_at_589_nm": 0.902, "abbe_number": null, "onset_of_direct_absorption_at_1_per_μm_eV": 0.82, "onset_above_band_gap_eV": 0.36, "onset_of_direct_absorption_at_10_per_μm_eV": 1.63, "direct_absorption_at_589_nm_per_μm": 30, "efficiency_of_an_ideal_solar_cell_0.5_μm_thick_by_direct_absorption_percent": 10.5}, "structure": {"cell": {"a": 6.277, "c": 11.902}, "sites": [["Cs", "1a", 0, 0, 0], ["Cs", "1a", 0, 0, 0.3307], ["Cs", "1b", "1/3", "2/3", 0.5007], ["Rb", "1b", "1/3", "2/3", 0.8326], ["K", "1c", "2/3", "1/3", 0.1581], ["K", "1c", "2/3", "1/3", 0.6725], ["Bi", "1a", 0, 0, 0.6694], ["Bi", "1b", "1/3", "2/3", 0.1616]], "relaxed_in": "r²SCAN+rVV10", "starting_structure": "a calculated one from the Open Quantum Materials Database"}, "ground_state": {"method": "r²SCAN+rVV10", "program": "dft", "energy_above_hull_meV_per_atom": 20, "magnetic_order": "none"}, "notes_on_the_results": {"notes": ["Spin–orbit coupling takes much of HSE06's gap, so this spectrum, which lacks it, may be far from the real one.", "Every transition is moved up by 0.16 eV, which makes the least direct gap 0.58 eV, as in HSE06. The band gap in HSE06 is 0.46 eV, and without phonons nothing is absorbed between the two.", "The transition across r²SCAN+rVV10's least direct gap, at Γ, is weak: its Kane energy 2|p|²/m is 0.02 eV, as a mean over polarisations (0.03 across c and 0.00 along c). That is summed over the 2 transitions within about 0.03 eV of the lowest. The first transition at that point whose mean Kane energy is 1 eV or more lies 0.12 eV higher.", "Some polarisation reaches 1 per μm at 0.71 eV, and at 0.87 eV all of them do, a spread of 0.16 eV. By axis, it is first reached at 0.87 eV across c and 0.71 eV along c.", "Up to 8 eV, the mean ε₂, smoothed by 0.1 eV, has peaks of 9.6 at 1.9 eV, 7.9 at 3.4 eV and 2.5 at 6.0 eV.", "Light of 589 nm lies above the direct gap, so the index there is the real part of a complex one, which we haven't tested and which can change fast with the wavelength. The mean index doesn't rise from 656 nm to 486, where it is 3.30 and 2.31, so it has no Abbe number.", "Sunlight (AM1.5G) offers 66.8 mA/cm² above the band gap of 0.46 eV, of which a film 500 nm thick on a mirror, with no reflection at its front, absorbs 56.2 by direct transitions. With only the radiative loss of a perfect absorber with that gap, a film's efficiency would be 10.5%.", "Spin–orbit coupling, which is left out, narrows the least direct gap by 0.50 eV, and may move the onsets by as much. A solar cell's efficiency could be far from this one.", "Spin–orbit coupling may invert these bands, which would make this spectrum's edge false.", "The remaining notes are on the crystal's structure and ground state.", "Spin–orbit coupling takes the ground state's density of states at the Fermi level from 0.00 to 0.22 per eV per atom."]}, "run_times": {"this_property": ["HSE06 single point with band energies, 2 runs (8 atoms, 75 k-points): 39 s (bands at 4 k-points) and 69 s (bands at 5 k-points) on 16 vCPUs (Intel Xeon).", "r²SCAN+rVV10 single point with independent-particle optics (8 atoms, 108 k-points, 108 bands, k·p interpolation between the k-points): 67 s on 4 vCPUs (Intel Xeon).", "r²SCAN+rVV10 single point with independent-particle optics (8 atoms, 108 k-points, 1 k-point for the optics, 13 empty bands): 42 s on 4 vCPUs (Intel Xeon).", "Together these used 36 vCPU-minutes."]}}